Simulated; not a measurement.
{"formula": "Ag9Ge2O8(NO3)", "space_group": "P1", "property": "effective masses", "method": {"name": "r²SCAN without spin–orbit coupling or phonons, as the bare bands' conductivity masses, averaged over each edge's carriers at 300 K", "program": "The DFT code and BoltzTraP2 26.3.1"}, "notes": ["A carrier's mass is the harmonic mean over directions.", "The distance to the next band is the least at one k-point, among the states within 0.1 eV of the edge.", "Coordinates of k are in the reciprocal axes of the conventional cell.", "The remaining notes are on the crystal's structure and ground state.", "r²SCAN puts Cu's and Ag's filled d levels too high, so such a compound's gap is typically 0.8 to 1.5 eV too narrow, and can close."], "caution": "Some of these results are doubtful; see the notes after them.", "values": {"electron_mass_mₑ": 0.52, "electron_masses_by_direction_mₑ": {"at 18° from [1−10]": 0.37, "at 19° from the normal to the ab plane": 0.53, "at 11° from [110]": 0.88}, "electron_density_of_states_mass_mₑ": 0.56, "effective_density_of_conduction_states_at_300_K_per_cm3": 1e+19, "conduction_bottom_at": "Γ", "distance_to_the_next_conduction_band_eV": 2.06, "hole_mass_mₑ": 6.2, "hole_masses_by_direction_mₑ": {"at 13° from [111]": 3.8, "at 17° from [1−1−1]": 5.8, "at 21° from [01−1]": 20}, "hole_density_of_states_mass_mₑ": 8.6, "effective_density_of_valence_states_at_300_K_per_cm3": 6.3e+20, "valence_top_at": "zone-boundary point k = (0, 0.5, 0)", "distance_to_the_next_valence_band_eV": 0.06}, "structure": {"cell": {"a": 5.896, "b": 6.837, "c": 8.711, "alpha": 104.26, "beta": 96.88, "gamma": 98.97}, "sites": [["Ag", "1a", 0, 0, 0], ["Ag", "1a", 0.0235, 0.5895, 0.0399], ["Ag", "1a", 0.1722, 0.3197, 0.666], ["Ag", "1a", 0.2872, 0.8272, 0.6803], ["Ag", "1a", 0.2897, 0.5023, 0.3967], ["Ag", "1a", 0.5108, 0.8052, 0.0177], ["Ag", "1a", 0.7231, 0.0848, 0.6505], ["Ag", "1a", 0.7349, 0.7635, 0.3556], ["Ag", "1a", 0.8439, 0.271, 0.3748], ["Ge", "1a", 0.2724, 0.9788, 0.3395], ["Ge", "1a", 0.7464, 0.612, 0.7003], ["N", "1a", 0.5091, 0.3109, 0.0326], ["O", "1a", 0.1065, 0.7268, 0.2985], ["O", "1a", 0.1095, 0.1319, 0.2544], ["O", "1a", 0.3482, 0.0837, 0.5486], ["O", "1a", 0.3757, 0.191, 0.9115], ["O", "1a", 0.4357, 0.4556, 0.1197], ["O", "1a", 0.4856, 0.6201, 0.78], ["O", "1a", 0.5333, 0.9744, 0.2599], ["O", "1a", 0.6717, 0.5097, 0.4913], ["O", "1a", 0.7144, 0.2881, 0.0667], ["O", "1a", 0.9051, 0.4559, 0.7854], ["O", "1a", 0.9143, 0.864, 0.7428]], "relaxed_in": "r²SCAN", "starting_structure": "a calculated one from the Materials Project"}, "ground_state": {"method": "r²SCAN", "program": "dft", "energy_above_hull_meV_per_atom": 3, "magnetic_order": "none"}, "notes_on_the_results": {"notes": ["The gap of these bands, 0.39 eV, is well under HSE06's with spin–orbit coupling, 1.25, so their edges may be other states than the real ones, or have other shapes."], "on_the_method": {"known_error": "We have no test on bands as narrow as its holes', whose masses depend strongly on the functional, and whose real carriers often hop as small polarons."}}, "run_times": {"this_property": ["r²SCAN single point with band energies, 5 runs (23 atoms, 80 k-points): from 35 s (bands at 86 k-points) to 1.7 min (bands at 320 k-points) on 16 vCPUs (AMD EPYC), summing to 6.0 min.", "BoltzTraP2, band interpolation and Boltzmann transport (23 atoms, 6 bands, 615 irreducible k-points): 9 s on 4 vCPUs (AMD EPYC).", "Together these used 97 vCPU-minutes."]}}